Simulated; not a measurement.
{"formula": "Cu2CoSnS4", "space_group": "I-42m", "property": "the phonon spectrum, its stability, and the vibrational entropy and zero-point energy", "method": {"name": "harmonic phonons, starting from the crystal as relaxed in r²SCAN", "program": "dft", "settings": {"functional": "r2SCAN"}, "run_in": "r²SCAN", "as_run": ["Harmonic phonons with r²SCAN, by frozen waves at 6 distinct wavevectors, interpolated by phonopy from a superlattice that is at least 10 Å across. With its moments it has less symmetry than is printed, which can split modes. The LO–TO splitting is from Born charges and ε∞ found by perturbation theory with PBEsol+U, on the crystal as relaxed in that."], "by_quantity": ["standard entropy: r²SCAN, harmonic, at 298 K", "heat capacity: r²SCAN, harmonic, at constant volume, at 298 K", "highest phonon at Γ without LO–TO splitting: r²SCAN, harmonic"], "in_general": "Force constants come from frozen waves, after relaxing the crystal again if the functional is another, and the LO–TO splitting from Born charges. Anharmonicity is left out, so a structure that heat keeps stable can have imaginary modes. Soft modes depend strongly on the cell, and therefore on the functional. Nine in ten simple crystals' entropies lie within 6% of measured ones (76 tests; CRC Handbook; Robie and Hemingway, 1995). The DFT code gives the forces and Born charges. Our own scripts find the force constants and frequencies at the calculated wavevectors. phonopy interpolates between them, and the scripts sum over its modes."}, "values": {"has_no_imaginary_phonon_by_r²SCAN": true, "lowest_optical_phonon_at_Γ_(negative_if_imaginary)_by_r²SCAN_in_cm⁻¹": 82, "highest_phonon_at_Γ_without_the_LO_shift_by_r²SCAN_in_cm⁻¹": 343, "lowest_phonon_among_the_waves_that_double_the_cell_(negative_if_imaginary)_by_r²SCAN_in_cm⁻¹": 60, "most_imaginary_phonon_(negative_or_0_if_there_is_none)_by_r²SCAN_in_cm⁻¹": 0, "top_of_the_phonon_spectrum_by_r²SCAN_in_cm⁻¹": 353, "mean_phonon_frequency_by_r²SCAN_in_cm⁻¹": 204, "ratio_of_the_lowest_phonon_gap's_upper_edge_to_its_lower_(1_if_there_is_no_gap)_by_r²SCAN": 1.44, "zero-point_energy_by_r²SCAN_in_meV_per_atom": 37.9, "vibrational_entropy_at_298_K_by_r²SCAN_in_J/(K·mol_of_atoms)": 30.8, "harmonic_heat_capacity_at_298_K_by_r²SCAN_in_J/(K·mol_of_atoms)": 22.6}, "structure": {"cell": {"a": 5.382, "c": 10.712}, "sites": [["Cu", "4d", 0, 0.5, 0.25], ["Co", "2a", 0, 0, 0], ["Sn", "2b", 0, 0, 0.5], ["S", "8i", 0.2369, 0.2369, 0.1315]], "relaxed_in": "r²SCAN", "starting_structure": "a measured one from the Crystallography Open Database"}, "notes_on_the_results": {"notes": ["Harmonic phonons with r²SCAN, by frozen waves at 6 distinct wavevectors, interpolated by phonopy from a superlattice that is at least 10 Å across. With its moments it has less symmetry than is printed, which can split modes. The LO–TO splitting is from Born charges and ε∞ found by perturbation theory with PBEsol+U, on the crystal as relaxed in that.", "Stability: no mode is imaginary at the wavevectors that were calculated, and the interpolation finds none between them, though it can miss a weak instability to a uniform strain.", "At Γ the optical modes are at 82, 83, 89, 108, 109, 111, 158, 168, 168, 253, 253, 282, 288, 305, 306, 306, 312, 316, 329, 329 and 343 cm⁻¹. That is without the field of a longitudinal wave, with which the highest is 345 cm⁻¹. The whole spectrum's top is 353 cm⁻¹.", "On the zone's boundary, where a wave doubles the cell, the lowest mode at each point is 60 cm⁻¹ at q = (1/2, 1/2, 0), 64 cm⁻¹ at q = (1/2, 0, 1/2) and 67 cm⁻¹ at q = (0, 0, 1). The softest has 77% of its kinetic energy on Cu and 23% on S, and moves the atoms mostly perpendicular to c. Cu moves furthest. Here q is in the reciprocal axes of the conventional cell.", "Branches, with each element's share of their kinetic energy: 12 from 0 to 174 cm⁻¹ (45% Cu, 21% Sn, 18% Co, 16% S); 12 from 252 to 353 cm⁻¹ (84% S). The gap between them is 78 cm⁻¹ wide, and the frequency of its upper edge is 1.44 times that of its lower edge.", "The mean frequency is 204 cm⁻¹. By element it is 120 for Cu, 175 for Co, 138 for Sn and 269 for S. At 298 K the root-mean-square displacement along one axis, averaged over all directions, is 0.120 Å for Cu, 0.096 Å for Co, 0.091 Å for Sn and 0.093 Å for S.", "The zero-point energy is 37.9 meV per atom, and the vibrational free energy, with it, is −11 meV per atom at 298 K, −135 at 600 K and −360 at 1000 K. At 298 K the entropy is 30.8 and the heat capacity at constant volume 22.6 J/(K·mol of atoms), which is 91% of 3R. These leave out anharmonicity, thermal expansion and the spins' part.", "Dispersion: every mode's frequency in cm⁻¹ along three lines from Γ, in the reciprocal axes of the conventional cell, up to the wave that doubles the primitive cell. A point with * is interpolated. At ζ = 0 the modes have the field of a long wave along that line. The moments make some equivalent directions unlike. Each line is only one of those, and its indices don't say how it lies beside the spins' layers.", "Along (ζ, 0, 0), ζ = 0: 0 (×3), 82, 83, 89, 108, 109, 111, 158, 168, 169, 253, 258, 282, 288, 305, 306, 310, 312, 316, 329, 340, 343; ζ = 1/4*: 42, 49, 68, 84, 89, 92, 95, 106, 115, 158, 163, 164, 259, 266, 278, 289, 300, 303, 303, 311, 313, 327, 345, 347; ζ = 1/2*: 65, 76, 76, 78, 96, 102, 103, 108, 125, 151, 153, 162, 269, 272, 274, 283, 291, 298, 301, 308, 317, 325, 346, 351; ζ = 3/4*: 66, 72, 75, 82 (×2), 95, 101, 101, 127, 139, 165, 170, 261, 261, 279, 283, 292, 301, 302, 313, 319, 325, 341, 347; ζ = 1: 67 (×2), 71, 71, 72, 94, 99, 99, 121, 134, 174, 174, 257, 257, 278, 281, 301, 301, 309, 317, 319, 326, 326, 349.", "Along (ζ, ζ, 0), ζ = 0: as above; ζ = 1/8*: 24, 33, 55, 82, 88, 91, 100, 106, 115, 158, 164, 168, 254, 264, 280, 290, 300, 305, 308, 311, 314, 329, 340, 347; ζ = 1/4*: 43, 63, 78, 82, 85, 95, 96, 102, 115, 157, 159, 168, 256, 270, 278, 292, 294, 298, 308, 309, 314, 329, 339, 351; ζ = 3/8*: 56, 70, 71, 75, 78, 82, 89, 105, 134, 157, 161, 169, 256, 257, 285, 290, 293, 298, 307, 312, 316, 328, 333, 352; ζ = 1/2: 60, 61, 64, 67, 67, 79, 98, 104, 141, 158, 161, 170, 252, 256, 282, 288, 298, 299, 306, 317, 321, 324, 328, 353.", "Along (0, 0, ζ), ζ = 0: 0 (×3), 82, 83, 89, 108, 109, 112, 158, 168, 168, 253, 253, 282, 288, 305, 306, 306, 316, 319, 329, 329, 345; ζ = 1/4*: 22, 22, 36, 82, 82, 87, 107, 107, 110, 157, 169, 169, 254, 254, 282, 290, 305, 305, 305, 306, 328, 328, 328, 344; ζ = 1/2*: 41, 42, 70, 80, 80, 81, 103, 103, 106, 152, 171, 171, 255, 255, 281, 290, 299, 303, 303, 307, 327, 327, 332, 344; ζ = 3/4*: 57, 57, 75, 76, 76, 92, 100, 100, 107, 144, 173, 173, 256, 257, 281, 281, 302, 302, 308, 308, 326, 326, 327, 348; ζ = 1: 67 (×2), 71, 71, 72, 94, 99, 99, 121, 134, 174, 174, 257, 257, 278, 281, 301, 301, 309, 317, 319, 326, 326, 349."]}, "run_times": {"this_calculation": ["r²SCAN single point, 114 runs (spin-polarised): from 45 s (16 atoms, 192 k-points) to 5.1 min (32 atoms, 96 k-points) on 16 vCPUs, summing to 3.6 h.", "PBEsol+U single point, 4 runs (16 atoms, spin-polarised): from 13 s (25 k-points, light settings) to 37 s (30 k-points) on 4 vCPUs, summing to 81 s.", "PBEsol+U single point, 2 runs (16 atoms, spin-polarised): 12 s (144 k-points) and 18 s (192 k-points) on 16 vCPUs (AMD EPYC).", "PBEsol+U search for the lowest filling of the orbitals, 2 runs (16 atoms, 15 k-points, spin-polarised, light settings): 19 to 23 s each on 4 vCPUs.", "PBEsol+U relaxation (16 atoms, 64 k-points, spin-polarised, 5 steps): 17 s on 16 vCPUs (AMD EPYC).", "PBEsol+U single point with band energies, 2 runs (16 atoms, 144 k-points, spin-polarised): 23 s (bands at 21 k-points) and 38 s (bands at 142 k-points) on 16 vCPUs.", "PBEsol+U DFPT permittivity and Born charges with their ground state (16 atoms, 144 k-points, spin-polarised): 12 min on 32 vCPUs (AMD EPYC).", "phonopy, phonon spectrum and thermal properties from given force constants (8 atoms): 3 s on 4 vCPUs (AMD EPYC).", "phonopy, phonon dispersion from given force constants (8 atoms): 2 s on 4 vCPUs (AMD EPYC).", "Together these used 65 vCPU-hours."]}}